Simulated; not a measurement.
{"title": "On CuCl₂(001), one Cu atom takes 2 CF₃COO in exchange for the surface's halide", "sort": "ligand exchange", "process": "A model of a step in thermal atomic layer etching. Materials and reagents are varied systematically, so this pair needn't be a known or workable etch.", "surface": "CuCl₂(001). The reacting atom is one of the top Cu atoms, chosen for its low coordination. It starts with 4 Cl as neighbours, of which no Cl is terminal.", "notation": "Each energy is that of its equation's right side less the left, so it's negative where energy is released. What isn't in square brackets is a gas.", "series": [{"series": "On chlorides, heavier halides and chlorinated surfaces, a metal atom takes 2 CF₃COO in exchange for the surface's halide", "what_changes": "the surface", "here": "CuCl₂(001)"}, {"series": "On CuCl₂(001), one Cu atom takes 2 of an anionic ligand in exchange for the surface's halide", "what_changes": "the ligand", "here": "CF₃COO"}, {"series": "On CuCl₂(001), one Cu atom takes one CF₃COO after another", "what_changes": "their number", "here": 2}, {"series": "On chlorides, heavier halides and chlorinated surfaces, a metal atom takes as many CF₃COO as its valence", "what_changes": "the surface", "here": "CuCl₂(001)"}], "method": {"slab": "The slab was cut from the crystal, at r²SCAN+rVV10's lattice, as a stoichiometric and nonpolar one whose ending the learned potential PET-MAD chose. Both its sides were relaxed in r²SCAN+rVV10 before its lowest atoms were held. Its ions start in high spin, all parallel. The searches for lower electronic states keep that order, and no Hubbard U is used. For this record DFT relaxed all but the 30 held atoms of the slab's 90 (Cu₃₀Cl₆₀), in a periodic cell of 13.04 by 13.04 Å at 101° (1.67 nm²) that is 27.5 Å high.", "dft": "Plane-wave PAW DFT in our DFT code, with a cutoff of 570 eV (around which the plane waves fade out), the Γ point alone, Gaussian smearing of 0.02 eV and a dipole correction. Each gas is one molecule in a box, at the same cutoff. Structures were converged on r²SCAN+rVV10's own forces, to 0.03 eV/Å unless a doubt says otherwise, by our optimiser, in which a learned potential only chooses the next point. Each energy is then a single point with a search for lower electronic states, magnetic ones included. The values in HSE06-D3(BJ), rev-vdW-DF2 and RPBE are such single points on r²SCAN+rVV10's structures, and not those methods' own minima or saddles. RPBE has no dispersion term, so can put a state that dispersion binds, as it does a large adsorbed molecule, far too high.", "search": "Each changed surface was searched with the potential PET-MAD-S 1.6, learned from r²SCAN without spin, with D3(BJ) added, in 144 to 480 relaxations from random starts, short hot dynamics, ligands placed anew and hops of anions. The lowest forms were then annealed and ranked again by a second learned potential, for further starts. Only forms in which every ligand is whole and bonded to the reacting atom, and no other metal atom has moved by over 1.6 Å, were counted. Those counts include a deeper search, from new starts and with more moves of anions, for the surface with 2 CF₃COO on its Cu atom and 2 Cl fewer and the surface without its Cu atom and 2 Cl. The vacancy was also searched without the limit on moves, which gained 0.1 eV at most. Molecules' shapes and spins were searched with the learned potential OrbMol-v2. DFT relaxed the lowest one or few of each, and its own lowest is given. A lower form may exist.", "crystal": "The bulk crystal is CuCl₂ in the space group C2/m, relaxed in r²SCAN+rVV10, with a 7×7×4 mesh of k-points. It starts as a ferromagnet, and its largest moment in μB ends at 0.7 in HSE06-D3(BJ), 0.5 in RPBE, 0.5 in rev-vdW-DF2 and 0.6 in r²SCAN+rVV10."}, "known_errors": ["This sort missed our check against the temperatures at which chlorosilanes and TiCl₄ begin to etch fluoride powders, which tests only an order. Over 17 cases, the energy of an atom's whole removal from one flat face in r²SCAN+rVV10 put 28 of 38 like pairs (74%) in the measured order, where the mark was 75% and chance gives 50%. Those cases rest on seven slabs, and no other ligand or sort of surface was tested.", "A search with twice the effort and another seed led DFT to a form of one of the changed surfaces over 0.1 eV lower in 11 of 46 repeated cases (by up to 1.33 eV). Those repeats were made without any deeper search. On halides, slabs with 1.5 to 2.1 times the atoms changed 12 cases' energies by 0.076 eV on average (2.1% of their mean size), and by at most 0.22. VASP, on the same structures and where it found the same total moments, changed 26 cases' energies by 0.035 eV on average (1.3% of their mean size), and by at most 0.18. A finer k-mesh changed 24 cases' energies by 0.007 eV on average (0.2% of their mean size), and by at most 0.08.", "With two or more ligands on the atom, one search alone can miss a far lower form. ", "Molecules and crystals passed our check of the changes between like cases, against measured or tabulated enthalpies, which include the vibrations that these energies lack. r²SCAN+rVV10's mean errors, with their shares of the enthalpies' mean size, were 0.17 eV (5%) for 19 sublimations of halides, 0.10 eV (9%) for 13 gaseous dimers and adducts, 0.31 eV (33%) for 9 gas reactions that each exchange two to four F for Cl (half of it from InF₃ alone) and 0.33 eV (35%) for 4 reactions that form gaseous acetylacetonates. In the first two groups its values mostly lie above the enthalpies. On r²SCAN+rVV10's structures the four shares were 4, 8, 50 and 52% in HSE06-D3(BJ); 11, 10, 39 and 46% in rev-vdW-DF2; 43, 42, 41 and 53% in RPBE; 4, 5, 35 and 24% in ωB97M-V.", "Energies are electronic ones, extrapolated to no smearing, with no zero-point, thermal or entropy terms and no spin–orbit coupling. They hold for this slab and coverage, and the slab's size wasn't varied for this case.", "These are differences between minima. No barrier was calculated, nor any decomposition of the ligands, and each gas is the one written molecule, though some would condense or form larger ones."], "values": [{"quantity": "energy to take up the last ligand from its acid", "definition": "[the surface with 1 CF₃COO on its Cu atom and 1 Cl fewer] + CF₃COOH → [the surface with 2 CF₃COO on its Cu atom and 2 Cl fewer] + HCl", "eV": {"r²SCAN+rVV10": 0.42, "HSE06-D3(BJ)": 0.65, "rev-vdW-DF2": 0.56, "RPBE": 1.07}, "agreement": "The 3 methods with dispersion agree on the sign, and span 0.23 eV, or 55% of r²SCAN+rVV10's value. RPBE, without dispersion, has the same sign as r²SCAN+rVV10."}, {"quantity": "energy for the atom to leave with its ligands", "definition": "[the surface with 2 CF₃COO on its Cu atom and 2 Cl fewer] → [the surface without its Cu atom and 2 Cl] + Cu(CF₃COO)₂", "eV": {"r²SCAN+rVV10": 2.72, "HSE06-D3(BJ)": 2.52, "rev-vdW-DF2": 1.96, "RPBE": -0.41}, "agreement": "The 3 methods with dispersion agree on the sign, and span 0.76 eV, or 28% of r²SCAN+rVV10's value. RPBE, without dispersion, has the opposite sign to r²SCAN+rVV10."}, {"quantity": "energy for the atom to leave as its plain halide", "definition": "[the starting surface] → [the surface without its Cu atom and 2 Cl] + CuCl₂", "eV": {"r²SCAN+rVV10": 3.57, "HSE06-D3(BJ)": 3.71, "rev-vdW-DF2": 2.79, "RPBE": 1.26}, "agreement": "The 3 methods with dispersion agree on the sign, and span 0.92 eV, or 26% of r²SCAN+rVV10's value. RPBE, without dispersion, has the same sign as r²SCAN+rVV10."}, {"quantity": "energy of the whole removal from this site", "definition": "[the starting surface] + 2 CF₃COOH → [the surface without its Cu atom and 2 Cl] + Cu(CF₃COO)₂ + 2 HCl", "eV": {"r²SCAN+rVV10": 3.74, "HSE06-D3(BJ)": 3.95, "rev-vdW-DF2": 3.22, "RPBE": 1.84}, "agreement": "The 3 methods with dispersion agree on the sign, and span 0.73 eV, or 20% of r²SCAN+rVV10's value. RPBE, without dispersion, has the same sign as r²SCAN+rVV10."}, {"quantity": "energy of the whole removal from the bulk crystal", "definition": "[one Cu atom's share of the bulk crystal] + 2 CF₃COOH → Cu(CF₃COO)₂ + 2 HCl", "eV": {"r²SCAN+rVV10": 2.19, "HSE06-D3(BJ)": 2.36, "rev-vdW-DF2": 2.0, "RPBE": 1.12}, "agreement": "The 3 methods with dispersion agree on the sign, and span 0.36 eV, or 16% of r²SCAN+rVV10's value. RPBE, without dispersion, has the same sign as r²SCAN+rVV10."}], "notes": ["In 5 of the slabs the program warned of a lower magnetic state than the order that is kept.", "In RPBE and rev-vdW-DF2 a slab has next to no gap where r²SCAN+rVV10 gives it one, so those values are less sure.", "HSE06-D3(BJ)'s values are less sure, since the program warned of the surface without its Cu atom and 2 Cl (lower energy magnetic state).", "rev-vdW-DF2's values are less sure, since the program warned of the starting surface, the surface with 1 CF₃COO on its Cu atom and 1 Cl fewer, the surface with 2 CF₃COO on its Cu atom and 2 Cl fewer, the surface without its Cu atom and 2 Cl and CuCl₂ (lower energy magnetic state, fractionally occupied shell).", "RPBE's values are less sure, since the program warned of the starting surface, the surface with 1 CF₃COO on its Cu atom and 1 Cl fewer, the surface with 2 CF₃COO on its Cu atom and 2 Cl fewer, the surface without its Cu atom and 2 Cl and CuCl₂ (lower energy magnetic state, changed orbitals)."], "states": {"about": "All of these are r²SCAN+rVV10's, unless a key names another method. An atom's number is its place in the cell, and a bonded neighbour is any atom within about 1.3 times the sum of the covalent radii. Atoms' moments are Hirshfeld's. A slab's gap and edges are those of the whole thin slab at its k-points, surface states and underside included, so they aren't the material's own. Where a molecule has no bound empty level, its LUMO is a state of its box. The dipole is the whole cell's, and is positive where its positive end is on top. Numbers differ from state to state. Positions are those of the reacting atom, its ligands and their bonded neighbours, or of the atoms around a vacancy, with the vacuum along +z.", "each": [{"state": "the starting surface", "formula": "Cu₃₀Cl₆₀", "bonded_neighbours_Å": {"Cu22": "Cl46 2.28, Cl54 2.28, Cl73 2.28, Cl81 2.28"}, "bonds_that_tie_it_to_the_surface_Å": {"Cu22": [2.28, 2.28, 2.28, 2.28]}, "bader_charges_e": {"Cu22": 1.01}, "moments_muB": {"cell": 30.0, "Cu22": 0.58, "sizes on the other Cu": "0.58 to 0.58"}, "gap_eV": {"r²SCAN+rVV10": 0.87, "HSE06-D3(BJ)": 2.53}, "band_edges_from_the_vacuum_eV": {"r²SCAN+rVV10": {"highest_filled": -7.12, "lowest_empty": -6.25}, "HSE06-D3(BJ)": {"highest_filled": -7.99, "lowest_empty": -5.46}}, "dipole_e_Å": 0.0, "positions_Å": "Cu22 5.84 7.99 13.11; Cl46 7.50 8.77 11.75; Cl54 5.40 6.21 11.75; Cl73 6.27 9.77 14.47; Cl81 4.18 7.21 14.47"}, {"state": "the surface with 1 CF₃COO on its Cu atom and 1 Cl fewer", "formula": "Cu₃₀C₂O₂Cl₅₉F₃", "other_starts_relaxed_by_dft_lie_higher_by_eV": [0.0, 0.11, 0.11], "bonded_neighbours_Å": {"Cu22": "O90 1.98, Cl54 2.25, Cl73 2.27, Cl46 2.27"}, "bonds_that_tie_it_to_the_surface_Å": {"Cu22": [2.25, 2.27, 2.27]}, "ligands'_bonds_to_metal_atoms_Å": ["CF₃COO: O90–Cu22 1.98, O96–Cu25 1.94"], "rise_from_its_starting_place_Å": -0.01, "bader_charges_e": {"Cu22": 1.07, "O90": -1.24, "O96": -1.18, "sum over the ligands": -0.67}, "moments_muB": {"cell": 30.0, "Cu22": 0.6, "sizes on the other Cu": "0.57 to 0.60"}, "gap_eV": {"r²SCAN+rVV10": 0.87, "HSE06-D3(BJ)": 2.54}, "dipole_e_Å": -0.03}, {"state": "the surface with 2 CF₃COO on its Cu atom and 2 Cl fewer", "formula": "Cu₃₀C₄O₄Cl₅₈F₆", "other_starts_relaxed_by_dft_lie_higher_by_eV": [0.04, 0.04, 0.04, 0.07], "bonded_neighbours_Å": {"Cu22": "O102 1.96, Cl46 2.25, Cl54 2.28, Cl79 2.28"}, "bonds_that_tie_it_to_the_surface_Å": {"Cu22": [2.25, 2.28, 2.28]}, "ligands'_bonds_to_metal_atoms_Å": ["CF₃COO: O89–Cu10 1.95, O89–Cu22 2.30, O95–Cu6 1.94", "CF₃COO: O96–Cu18 1.99, O102–Cu22 1.96"], "rise_from_its_starting_place_Å": 0.29, "bader_charges_e": {"Cu22": 1.09, "O89": -1.25, "O95": -1.18, "O96": -1.24, "O102": -1.19, "sum over the ligands": -1.33}, "moments_muB": {"cell": 30.0, "Cu22": 0.61, "sizes on the other Cu": "0.57 to 0.60"}, "gap_eV": {"r²SCAN+rVV10": 0.87, "HSE06-D3(BJ)": 2.54}, "band_edges_from_the_vacuum_eV": {"r²SCAN+rVV10": {"highest_filled": -7.21, "lowest_empty": -6.34}, "HSE06-D3(BJ)": {"highest_filled": -8.11, "lowest_empty": -5.57}}, "dipole_e_Å": -0.08, "positions_Å": "Cu6 9.80 7.07 13.56; Cu10 7.23 4.55 13.14; Cu18 7.78 10.74 13.09; Cu22 5.95 7.70 13.40; Cl46 7.46 8.76 12.09; Cl54 5.39 6.23 11.76; Cl79 4.01 7.15 14.46; O89 7.05 5.97 14.46; C90 7.87 6.19 15.39; C91 7.36 6.08 16.85; F92 7.79 4.92 17.35; F93 6.03 6.09 16.90; F94 7.83 7.08 17.59; O95 9.07 6.47 15.26; O96 6.28 10.59 14.38; C97 6.35 9.71 15.28; C98 6.31 10.18 16.76; F99 5.63 9.32 17.51; F100 5.76 11.39 16.87; F101 7.57 10.25 17.21; O102 6.49 8.49 15.11"}, {"state": "CF₃COOH", "formula": "C₂HO₂F₃", "bonded_neighbours_Å": {"H1": "O2 0.97"}, "bader_charges_e": {"H1": 0.61, "O8": -1.18}}, {"state": "HCl", "formula": "HCl", "bonded_neighbours_Å": {"H1": "Cl2 1.28"}, "bader_charges_e": {"H1": 0.29, "Cl2": -0.29}}, {"state": "the surface without its Cu atom and 2 Cl", "formula": "Cu₂₉Cl₅₈", "other_starts_relaxed_by_dft_lie_higher_by_eV": [0.18, 0.59], "bonded_neighbours_Å": {"Cl53": "Cu24 2.13, Cu10 2.65", "Cl45": "Cu18 2.13, Cu6 2.65", "Cu24": "Cl53 2.13, Cl84 2.23, Cl61 2.26, Cl81 2.55", "Cu18": "Cl45 2.13, Cl69 2.23, Cl39 2.26, Cl70 2.55", "Cu10": "Cl54 2.27, Cl51 2.28, Cl62 2.29, Cl59 2.32, Cl53 2.65", "Cu6": "Cl54 2.27, Cl51 2.28, Cl46 2.29, Cl43 2.32, Cl45 2.65"}, "moments_muB": {"cell": 29.0, "sizes on the other Cu": "0.57 to 0.59"}, "gap_eV": {"r²SCAN+rVV10": 0.5, "HSE06-D3(BJ)": 2.05}, "dipole_e_Å": 0.07, "positions_Å": "Cu6 9.26 7.32 13.03; Cu10 7.19 4.78 13.03; Cu18 7.91 10.75 12.78; Cu24 3.55 5.42 12.78; Cl45 7.45 8.87 11.88; Cl53 5.30 6.25 11.88"}, {"state": "Cu(CF₃COO)₂", "formula": "CuC₄O₄F₆", "bonded_neighbours_Å": {"Cu1": "O8 1.97, O9 1.97, O15 1.97, O2 1.98, C3 2.27, C10 2.27"}, "bader_charges_e": {"Cu1": 1.18, "O2": -1.15, "O8": -1.15, "O9": -1.15, "O15": -1.15}, "moments_muB": {"molecule": 1.0, "Cu1": 0.61}, "homo_lumo_gap_eV": {"r²SCAN+rVV10": 1.92, "HSE06-D3(BJ)": 4.16}, "positions_Å": "Cu1 9.73 9.36 9.30; O2 9.24 11.22 9.77; C3 8.59 10.72 10.72; C4 7.78 11.61 11.68; F5 8.01 11.26 12.94; F6 8.10 12.89 11.52; F7 6.48 11.46 11.42; O8 8.57 9.47 10.89; O9 10.23 7.51 8.83; C10 10.88 8.01 7.88; C11 11.62 7.08 6.90; F12 12.24 6.11 7.56; F13 12.51 7.76 6.18; F14 10.72 6.54 6.06; O15 10.90 9.26 7.71"}, {"state": "CuCl₂", "formula": "CuCl₂", "bonded_neighbours_Å": {"Cu1": "Cl2 2.03, Cl3 2.03"}, "bader_charges_e": {"Cu1": 0.87, "Cl3": -0.43}, "moments_muB": {"molecule": 1.0, "Cu1": 0.49, "Cl2": 0.26, "Cl3": 0.26}}]}, "run_times": ["r²SCAN+rVV10 relaxation in our DFT code, with the learned potential PET-MAD choosing the steps, 17 runs (87 to 102 atoms): 189 to 1,169 s each on 16 vCPUs (AMD EPYC, Intel Xeon).", "r²SCAN+rVV10 single point in our DFT code, with a search for lower electronic states, 17 runs (87 to 102 atoms): 120 to 500 s each on 16 vCPUs (AMD EPYC, Intel Xeon, Intel Xeon 6975P-C).", "search for low forms with the learned potential PET-MAD and D3(BJ), 7 runs (87 to 102 atoms): 581 to 2,223 s each on 16 vCPUs (AMD EPYC, Intel Xeon).", "search for low forms with the learned potential PET-MAD and D3(BJ) (90 atoms): 885 s on 32 vCPUs (Intel Xeon).", "rev-vdW-DF2 single point in our DFT code, with a search for lower electronic states, 5 runs (87 to 102 atoms): 92 to 243 s each on 16 vCPUs (AMD EPYC, Intel Xeon).", "RPBE single point in our DFT code, with a search for lower electronic states, 5 runs (87 to 102 atoms): 75 to 348 s each on 16 vCPUs (AMD EPYC, Intel Xeon).", "HSE06-D3(BJ) single point in our DFT code, with a search for lower electronic states, 3 runs (87 to 90 atoms): 19 to 24 s each on one H200.", "anneals by molecular dynamics, and relaxations with a learned potential, and not DFT, 4 runs (87 to 102 atoms): 73 to 106 s each on one shared H100.", "HSE06-D3(BJ) single point in our DFT code, with a search for lower electronic states, 2 runs (96 to 102 atoms): 24 to 27 s each on one H100.", "search for a molecule's low forms with the learned potential OrbMol-v2, 4 runs (2 to 15 atoms): 9 to 30 s each on 8 vCPUs (AMD EPYC).", "r²SCAN+rVV10 relaxation of a molecule in our DFT code, with the learned potential OrbMol-v2 choosing the steps, 4 runs (2 to 15 atoms): 13 to 393 s each on 16 vCPUs (AMD EPYC, Intel Xeon).", "r²SCAN+rVV10 single point of a molecule in our DFT code, with a search for lower electronic states, 3 runs (2 to 8 atoms): 37 to 78 s each on 8 vCPUs (AMD EPYC).", "rev-vdW-DF2 single point of a molecule in our DFT code, with a search for lower electronic states, 3 runs (2 to 8 atoms): 21 to 66 s each on 8 vCPUs (AMD EPYC).", "RPBE single point of a molecule in our DFT code, with a search for lower electronic states, 3 runs (2 to 8 atoms): 9 to 74 s each on 8 vCPUs (AMD EPYC).", "HSE06-D3(BJ) single point of a molecule in our DFT code, with a search for lower electronic states, 2 runs (3 to 8 atoms): 15 to 17 s each on one H200.", "ωB97M-V single point of a molecule in our DFT code, with a search for lower electronic states, 2 runs (3 to 8 atoms): 19 s each on one H200.", "HSE06-D3(BJ) single point of a molecule in our DFT code, with a search for lower electronic states (2 atoms): 17 s on 8 vCPUs (AMD EPYC).", "ωB97M-V single point of a molecule in our DFT code, with a search for lower electronic states (2 atoms): 60 s on 8 vCPUs (AMD EPYC).", "r²SCAN+rVV10 single point of a molecule in our DFT code, with a search for lower electronic states (15 atoms): 193 s on 16 vCPUs (Intel Xeon).", "rev-vdW-DF2 single point of a molecule in our DFT code, with a search for lower electronic states (15 atoms): 43 s on 16 vCPUs (AMD EPYC).", "RPBE single point of a molecule in our DFT code, with a search for lower electronic states (15 atoms): 119 s on 16 vCPUs (Intel Xeon).", "HSE06-D3(BJ) single point of a molecule in our DFT code, with a search for lower electronic states (15 atoms): 20 s on one H100.", "ωB97M-V single point of a molecule in our DFT code, with a search for lower electronic states (15 atoms): 21 s on one H100.", "r²SCAN+rVV10 single point of the bulk crystal in our DFT code, with a search for lower electronic states (3 atoms): 8 s on 16 vCPUs (AMD EPYC).", "rev-vdW-DF2 single point of the bulk crystal in our DFT code, with a search for lower electronic states (3 atoms): 7 s on 16 vCPUs (AMD EPYC).", "RPBE single point of the bulk crystal in our DFT code, with a search for lower electronic states (3 atoms): 7 s on 16 vCPUs (AMD EPYC).", "HSE06-D3(BJ) single point of the bulk crystal in our DFT code, with a search for lower electronic states (3 atoms): 12 s on one H100."]}